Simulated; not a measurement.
{"formula": "Zn4(P2S6)3", "space_group": "C2/m", "property": "Seebeck coefficient against doping and temperature", "of": {"carriers": "electrons"}, "method": {"name": "Boltzmann equation at a constant relaxation time, on HSE06's bands with spin–orbit coupling, as our own script fitted them to its levels and r²SCAN's", "program": "The DFT code and BoltzTraP2 26.3.1", "known_error": "In our only tests with gaps over 1 eV in r²SCAN, on three oxides and TiCoSb, whose gaps reach 2.2 eV, it fell short of all 14 measured coefficients, typically by a third. Our checks add no k-points between the lines that a note describes, so a value can occasionally be off by several times what they show, above all where many bands cross near an edge, as in a supercell."}, "notes": ["Each mass is that of one parabolic band with as many electrons and the same conductivity or Seebeck coefficient.", "While one sign of carrier conducts, the coefficient depends on how the relaxation time changes with energy, and not on its length. The second set of values has scattering in proportion to the density of states, which in doped crystals missed measurements by more, nearly always falling short, and sometimes had the wrong sign.", "The highest power factor is sought among the dopings of 10¹⁷ to 10²¹ per cm³ that give the coefficient the carriers' own sign, and leave the Fermi level within 0.5 eV of the gap.", "Doping only moves the Fermi level in the static crystal's bands, which is crude at 10²¹ per cm³. Phonon drag and polarons are left out, and whether the crystal can be so doped or so heated isn't calculated.", "The remaining notes are on the crystal's structure and ground state.", "The gap in r²SCAN+rVV10 is typically 20 to 30% too narrow, by our tests."], "caution": "Some of these results are doubtful; see the notes after them.", "values": {"net_doping_per_cm3": [1e+18, 1e+19, 1e+20, 1e+21], "seebeck_coefficient_microvolt_per_K": {"300 K": [-623, -425, -227, -36], "600 K": [-667, -468, -269, -57], "900 K": [-686, -487, -287, -74]}, "seebeck_coefficient_with_scattering_by_density_of_states_microvolt_per_K": {"300 K": [-604, -405, -206, -8], "600 K": [-649, -450, -251, -43], "900 K": [-673, -474, -275, -65]}, "seebeck_coefficient_by_axis_microvolt_per_K": {"best conducting": {"300 K": [-624, -426, -228, -40], "600 K": [-668, -470, -270, -58], "900 K": [-686, -487, -287, -72]}, "second": {"300 K": [-620, -422, -223, -22], "600 K": [-659, -460, -260, -43], "900 K": [-678, -479, -279, -64]}, "third": {"300 K": [null, null, null, -137], "600 K": [-764, -566, -367, -153], "900 K": [-780, -581, -382, -172]}}, "conductivity_over_relaxation_time_1e18_per_ohm_m_s": {"300 K": [0.013, 0.13, 1.2, 8.1], "600 K": [0.0088, 0.088, 0.85, 5.6], "900 K": [0.0062, 0.062, 0.6, 4.2]}, "conductivity_over_relaxation_time_by_axis_1e18_per_ohm_m_s": {"best conducting": {"300 K": [0.024, 0.24, 2.3, 15], "600 K": [0.016, 0.16, 1.6, 11], "900 K": [0.012, 0.12, 1.1, 7.9]}, "second": {"300 K": [0.014, 0.14, 1.4, 8.3], "600 K": [0.0094, 0.094, 0.9, 5.5], "900 K": [0.0064, 0.064, 0.61, 4.0]}, "third": {"300 K": [null, null, null, 0.6], "600 K": [0.0005, 0.0051, 0.052, 0.62], "900 K": [0.00056, 0.0056, 0.057, 0.6]}}, "fermi_level_above_the_conduction_band_bottom_eV": {"300 K": [-0.14, -0.08, -0.01, 0.1], "600 K": [-0.32, -0.2, -0.08, 0.08], "900 K": [-0.52, -0.34, -0.16, 0.06]}, "conductivity_mass_in_electron_masses": {"300 K": [2.2, 2.2, 2.3, 3.5], "600 K": [3.2, 3.2, 3.3, 5.0], "900 K": [4.5, 4.5, 4.7, 6.8]}, "seebeck_mass_in_electron_masses": {"300 K": [2.7, 2.7, 2.6, 1.2], "600 K": [1.9, 1.9, 1.8, 0.96], "900 K": [1.5, 1.5, 1.4, 0.85]}, "highest_power_factor_over_relaxation_time_1e10_W_per_m_K2_s": {"300 K": 6.8, "600 K": 7.0, "900 K": 6.0}, "doping_at_that_power_factor_per_cm3": {"300 K": 2e+20, "600 K": 2e+20, "900 K": 3e+20}, "seebeck_coefficient_at_that_power_factor_microvolt_per_K": {"300 K": -184, "600 K": -194, "900 K": -202}, "gap_of_these_bands_eV": 2.77}, "structure": {"cell": {"a": 18.169, "b": 10.608, "c": 6.531, "beta": 95.74}, "sites": [["Zn", "8j", 0.1255, 0.1738, 0.1751], ["P", "4i", 0.0241, 0, 0.8495], ["P", "4i", 0.2805, 0, 0.1228], ["P", "4i", 0.3751, 0, 0.7923], ["S", "4i", 0.0733, 0, 0.3441], ["S", "4i", 0.2583, 0, 0.7954], ["S", "4i", 0.3966, 0, 0.119], ["S", "8j", 0.0804, 0.1621, 0.829], ["S", "8j", 0.0842, 0.3498, 0.3419], ["S", "8j", 0.2474, 0.3383, 0.7469]], "relaxed_in": "r²SCAN+rVV10", "starting_structure": "a measured one from the Crystallography Open Database"}, "ground_state": {"method": "r²SCAN+rVV10", "program": "dft", "energy_above_hull_meV_per_atom": 0, "magnetic_order": "none"}, "notes_on_the_results": {"notes": ["The bands are r²SCAN's, corrected by a fit to HSE06's own levels at 34 k-points. Near the edges the fit misses a point that is left out of it by about 3 meV, on average.", "The bands have a gap of 2.77 eV, against a gap of 1.99 eV in r²SCAN with spin–orbit coupling.", "Within 0.3 eV of their bottom, the conduction bands have minima at Γ (one valley).", "The sums count the calculated bands' states within 1.2 eV of the band edges, with BoltzTraP2's limit on the Fermi function's argument (fd._FD_XMAX) set to 60. For the second set, our script finds the mean squared velocity at each energy in bins of 0.005 meV, on up to eight randomly shifted k-meshes.", "BoltzTraP2 interpolated the bands from 941 k-points that symmetry leaves distinct, and misses further points near the edges by about 1 meV. The crystal's lattice planes lie up to 9.1 Å apart, so each k-point near a band edge was put on a line of 16 across the zone, at right angles to those planes. As a check, the sums were repeated with lines of half as many, with other random shifts. That changes the given tables of Seebeck coefficients and conductivities by 1% or less, with a coefficient's size taken as at least 86 μV/K and at most 500. The values along an axis are null wherever it conducts under 2% as well as the best, since the fit's errors of a few meV can exceed the bands' own dispersion along it.", "The values without an axis are for grains of all orientations side by side. In so low a symmetry the axes are the conductivity's principal ones, which are found anew at each doping and temperature. It can conduct under 5% as well along the third as it does at best, so the coefficient there is of little use."]}, "run_times": {"this_property": ["r²SCAN single point (28 atoms, 24 k-points): 19 s on 4 vCPUs (AMD EPYC).", "r²SCAN single point (28 atoms, 64 k-points): 10 s on 16 vCPUs (AMD EPYC).", "r²SCAN single point with band energies, 3 runs (28 atoms, 24 k-points): from 8 s (bands at 11 k-points) to 14 s (bands at 47 k-points) on 16 vCPUs (AMD EPYC), summing to 34 s.", "r²SCAN+SOC single point with band energies, 16 runs (28 atoms, 24 k-points): from 23 s (bands at 4 k-points) to 13 min (bands at 76 k-points) on 16 vCPUs, summing to 53 min.", "Gaussian-process model of a hybrid's correction to the bands, 3 runs: 1 to 2 s each on 4 vCPUs (AMD EPYC), summing to 4 s.", "HSE06+SOC single point with band energies, 4 runs (28 atoms, 9 k-points, light settings): from 2.5 min (bands at 9 k-points) to 4.0 min (bands at 6 k-points) on 32 vCPUs, summing to 13 min.", "BoltzTraP2, band interpolation and Boltzmann transport, 2 runs (28 atoms, 18 bands): 15 s (941 irreducible k-points) and 16 s (483 irreducible k-points) on 4 vCPUs (AMD EPYC).", "BoltzTraP2, band interpolation and search for valleys (28 atoms, 18 bands, 107 irreducible k-points): 3 s on 4 vCPUs (AMD EPYC).", "Together these used 21 vCPU-hours."]}}